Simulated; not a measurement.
{"formula": "Sr2Pd4AuGa3", "space_group": "P-4m2", "property": "orbital make-up of the electronic states", "method": {"name": "r²SCAN, with Löwdin's projections of the states", "program": "our DFT code", "known_error": "In our tests on 61 crystals, our DFT code and VASP agreed within 0.05 eV on a centre and 1 point on a share nine times in ten, but another choice of orbitals often changes a share by 10 to 60% of itself, and typically moves a centre by 0.1 eV, or by 0.3 for an early metal's d and 0.7 for a metal's p."}, "notes": ["Our DFT code projects the states on free atoms' orbitals, made orthogonal by Löwdin's method, and our own script averages over energy, so counts and shares are approximate.", "A shell's centre is the mean energy of the middle 80% of its filled states, over all its element's atoms, and its marks are the means around their 10% and 90% points. Its count includes its share of the bonds, so a formally empty shell has one too.", "Energies are from the Fermi level, and states are counted down to −12 eV, or −17 for Ga 4s and Ga 4p. A shell may have gaps between its marks, so its centre is a mean and needn't be a level. Weight in a distant band can pull a mark far out, and the centre too.", "Densities of states are of both spins, and are converged to about 5%, except beside narrow peaks and in dips. Those at the Fermi level are averaged over about 0.1 eV, so beside a steep edge they take in its tail.", "The rest of the states lies in shells that aren't named, such as most elements' outer s, or in no orbital, as between the atoms. Most metals' empty p shells aren't projected on, so their neighbours' counts and shares take in part of that weight.", "The empty d shell of Sr is projected on for the shares, and not for the counts.", "The d shell of Sr is wide enough to take in part of the neighbours' states, so its weight at the Fermi level can be too high.", "These states are calculated without spin–orbit coupling, which would split Au 5d."], "values": {"filled_shells": {"Pd 4d": {"electrons_per_atom": 9.4, "centre_eV": -3.2, "lower_mark_eV": -4.7, "upper_mark_eV": -2.0}, "Au 5d": {"electrons_per_atom": 9.7, "centre_eV": -4.48, "lower_mark_eV": -5.2, "upper_mark_eV": -2.1}, "Ga 4s": {"electrons_per_atom": 1.4, "centre_eV": -6.47, "lower_mark_eV": -8.0, "upper_mark_eV": -1.6}, "Ga 4p": {"electrons_per_atom": 2.3, "centre_eV": -2.74, "lower_mark_eV": -5.1, "upper_mark_eV": -0.3}}, "states_at_the_fermi_level_per_eV_per_atom": 0.46, "mean_states_per_eV_per_atom_in_ranges_from_the_fermi_level": {"−1.5 to 0 eV": 0.39, "−0.3 to 0 eV": 0.45, "0 to 0.3 eV": 0.45, "0 to 1.5 eV": 0.46}, "shares_at_the_fermi_level_percent": {"Ga 4p": 41, "Pd 4d": 22, "Sr 4d": 17, "Ga 4s": 5, "Au 5d": 2, "the rest": 13}, "states_at_the_fermi_level_per_eV_per_atom_of_its_element": {"Sr 4d": 0.4, "Pd 4d": 0.25, "Au 5d": 0.11, "Ga 4s": 0.071, "Ga 4p": 0.64}}, "structure": {"cell": {"a": 4.417, "c": 10.388}, "sites": [["Sr", "2g", 0, 0.5, 0.2516], ["Pd", "1a", 0, 0, 0], ["Pd", "1b", 0.5, 0.5, 0], ["Pd", "2g", 0, 0.5, 0.6458], ["Au", "1c", 0.5, 0.5, 0.5], ["Ga", "1d", 0, 0, 0.5], ["Ga", "2g", 0, 0.5, 0.8831]], "relaxed_in": "r²SCAN", "starting_structure": "a calculated one from the Alexandria database"}, "ground_state": {"method": "r²SCAN", "program": "our DFT code", "energy_above_hull_meV_per_atom": 99, "magnetic_order": "none"}, "notes_on_the_results": {"notes": ["Within 1.5 eV of the Fermi level the density of states, per eV and atom and averaged over about 0.1 eV, is highest (0.52) at −1.00 eV. Within 1.5 eV of the Fermi level it is lowest (0.26) at −0.60 eV."]}, "run_times": {"this_property": ["Our DFT code, r²SCAN single point with density of states, 2 runs (10 atoms, 256 k-points, 1,575-point k-mesh for the density of states): 23 to 28 s each on 16 vCPUs (AMD EPYC).", "Of these, the runs added for the analysis of the shells (methods run: r²SCAN) used 7.5 vCPU-minutes.", "Of these, the runs added for the analysis of the Fermi level (methods run: r²SCAN) used 6.1 vCPU-minutes.", "A calculation may also rest on runs that weren't added for it."]}}